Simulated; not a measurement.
{"formula": "SrNiAgGe2", "space_group": "I-4m2", "property": "electric field gradients and quadrupole couplings", "method": {"name": "r²SCAN", "program": "our DFT code", "known_error": "In our tests on 74 crystals, 83 quadrupole couplings of various elements lay typically 10% from the measured ones, and within 25% four times in five, though small ones can be far off."}, "notes": ["The gradients are for atoms at rest. Vzz is the tensor's principal value of largest size. A coupling is the size of eQVzz/h, for the isotope's tabulated quadrupole moment Q (Stone, IAEA, INDC(NDS)-0833, 2021).", "The gradient at Ni is less sure than the known error says. In our repeats of gradients over 0.3 × 10²¹ V/m² that passed our other checks, our DFT code's and VASP's sizes differed by over a quarter at 17 of 48 sites of Ni and 12 of 44 of Ir, against 4% of all others."], "caution": "Some of these results are doubtful; see the notes after them.", "structure": {"cell": {"a": 4.347, "c": 10.315}, "sites": [["Sr", "2a", 0, 0, 0], ["Ni", "2c", 0, 0.5, 0.25], ["Ag", "2d", 0, 0.5, 0.75], ["Ge", "4e", 0, 0, 0.3745]], "relaxed_in": "r²SCAN", "starting_structure": "a calculated one from the Open Quantum Materials Database"}, "values": {"sites": {"Sr": {"Vzz_1e21_V_per_m2": -0.05, "asymmetry": 0.0, "isotope": "87Sr", "quadrupole_coupling_size_MHz": 0.362, "highest_NQR_line_MHz": 0.06}, "Ni": {"Vzz_1e21_V_per_m2": 0.25, "asymmetry": 0.0, "isotope": "61Ni", "quadrupole_coupling_size_MHz": 0.979, "highest_NQR_line_MHz": 0.489}, "Ag": {"Vzz_1e21_V_per_m2": 2.6, "asymmetry": 0.0}, "Ge": {"Vzz_1e21_V_per_m2": 7.1, "asymmetry": 0.36, "Vzz_axis": "along c (towards a neighbouring Ge)", "isotope": "73Ge", "quadrupole_coupling_size_MHz": 33.6, "highest_NQR_line_MHz": 5.55}}}, "ground_state": {"method": "r²SCAN", "program": "our DFT code", "energy_above_hull_meV_per_atom": 107, "magnetic_order": "none"}, "notes_on_the_results": {"notes": ["By Löwdin's projections, Ge's p orbital along the axis of Vzz holds 0.91 electrons, and the two across it 1.11 each on average. These counts move charge from anions to cations, so they compare only between sites with like neighbours, and to about 0.03 electron. In our tests such counts followed large changes of a gradient, but not always those of about 10%.", "At Sr, Ni and Ag, a coarser mesh of k-points may change the gradient by up to a quarter, or by 0.04 × 10²¹ V/m² where it is small."]}, "run_times": {"this_property": ["Our DFT code, r²SCAN single point with electric field gradients, 2 runs (5 atoms): 49 s (2,025 k-points) and 91 s (4,000 k-points) on 4 vCPUs (Intel Xeon).", "Our DFT code, r²SCAN single point (5 atoms, 864 k-points): 27 s on 4 vCPUs (Intel Xeon).", "Together these used 11 vCPU-minutes."]}}